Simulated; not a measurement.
{"subject": "Diffusion of one Rh adatom on bare C54-TiSi₂(001)", "series": ["Adatoms on bare C54-TiSi₂(001), in which the adatom changes", "Rh adatoms on bare faces of compounds and semiconductors, in which the substrate changes"], "substrate": "The cell has Ti₃₂Si₆₄ and one adatom, in 12.55 × 12.62 Å at 98°, and is 22.0 Å high. The slab was cut from the bulk crystal, with 4 atomic layers. The lowest 2 are held at the bulk's places. Its lattice constants are r²SCAN+rVV10's. This four-layer slab takes a slight (2×1) distortion, which is calculated and not a measured one. This clean face is only metastable. The clean slab was relaxed in each semilocal method, also from one random shake, which found nothing lower by over 0.02 eV.", "method": {"r²SCAN+rVV10": "Plane-wave PAW in the DFT code, with a cutoff of 450 eV (the middle of a smooth one), 3 × 3 k-points centred on Γ, Gaussian smearing of 0.15 eV extrapolated to zero, and a dipole correction. Sites and saddles were run without spin, unless a test of each found a lower magnetic state. Each site and saddle is converged to 0.03 eV/Å on DFT's own forces, and each saddle's DFT curvature along its path is negative or nearly zero, unless a doubt says otherwise. Forces had an SCF tolerance of 1e-6 eV an atom, which is looser than the default. Each energy had the default, and the program's search for lower electronic states.", "rev-vdW-DF2": "Converged in the same way in the same cell, with a cutoff of 420 eV. Its points began at r²SCAN+rVV10's, and it had no search of its own for other sites or paths.", "RPBE": "Converged in the same way in the same cell, with a cutoff of 420 eV. r²SCAN+rVV10's points didn't give its barriers, so it had a search of its own, from those paths.", "search": "The learned potential PET-MAD-S v1.6.0, corrected to this case's 60 r²SCAN+rVV10 points, proposed the structures. From 14 unlike places it found 5 sites and traced 8 paths between sites. Exchange with the surface's atoms isn't covered. Every energy here is DFT's, but which sites a saddle joins, and the stability of each point in other directions, rest on that corrected potential.", "left_out": "The energies have no zero-point or thermal part, and no spin–orbit coupling. The cell is neutral, and the surface has no defects but those named."}, "known_errors": ["Against 87 measured barriers on flat faces, mostly of metals, r²SCAN+rVV10's median error is 26% (0.08 eV), more often too high than too low, which misses our mark of 20%. Between cases that share an adatom or a substrate and differ by over 0.1 eV, it has the right order in 169 of 186 pairs, with a mean error of 47% of the mean difference. The measurements have errors too, and those of different laboratories sometimes differ severalfold. Only 9 of them aren't on metals (Ge(001), Si(001), TiO2(110), graphene), and there the median error is 31% (0.09 eV), or 26% in PBEsol.", "Against 26 measured adsorption energies of metal atoms, nearly all on metals, r²SCAN+rVV10's median error is 26% (0.53 eV; always guessing the measured median gives 15%), and it binds too strongly in 21. That misses our mark of 10%.", "A harder search from other starts, begun on another potential, was made for 19 random cases of this sort (4 slower ones, on the less symmetric faces above all, had not ended, and may do worse). It changed 1 of 18 barriers by over 0.03 eV (+0.12 eV), and 3 more had a value in only one of the searches. Rearranged structures are only met by chance, and it met one over 0.1 eV below the usual search's lowest in 4 of those cases. In one its lowest site was 0.1 eV (3%) lower.", "Thicker or wider slabs of this sort weren't tried with an adatom."], "meanings": "An adsorption energy is from the clean slab and the free atom, and is negative where the atom binds. A barrier for hopping is the highest saddle on the lowest route that was found from the adatom's lowest site to a copy of it, less that site's energy. A structure counts as rearranged, and not as a site, if an atom of the slab has left its place, or if the adatom lies over 2 Å below where it would touch the slab from above (by covalent radii).", "doubts": ["Some of these results are doubtful; see the notes after them."], "energies_eV": {"barrier for hopping, in the easiest direction": {"r²SCAN+rVV10": 0.577, "rev-vdW-DF2": 0.525, "RPBE": 0.568}, "barrier for hopping, in any other direction": {"RPBE": 0.596}, "adsorption energy": {"r²SCAN+rVV10": -6.342, "rev-vdW-DF2": -6.639, "RPBE": -5.737}, "adsorption energy in the rearranged structure": {"r²SCAN+rVV10": -7.738}}, "not_found": ["The barrier for hopping in any other direction isn't given in r²SCAN+rVV10 and rev-vdW-DF2, as r²SCAN+rVV10's lowest route runs below the site from which it starts, by a DFT point on its path, so the atom may be trapped on the way. That route's top lies 0.61 and 0.55 eV above the site."], "agreement_between_methods": ["The barrier for hopping spans 0.052 eV among these 3 methods, or 9% of their mean size.", "The adsorption energy spans 0.902 eV among these 3 methods, or 14% of their mean size.", "They agree on the sign of each energy that more than one of them gives."], "routes_in_r²SCAN+rVV10": {"barrier for hopping, in the easiest direction": "On the corrected potential the route has 6 moves, of 0.4, 2.2, 2.2, 0.4, 2.2 and 2.2 Å, and advances by (-5.4, -6.2) Å."}, "sites_and_saddles_in_r²SCAN+rVV10": {"lowest site": {"nearest_neighbours_A": "2 Si at 2.24, 1 Ti at 2.59, 1 Ti at 2.96", "height_over_the_clean_slab's_outermost_atom_A": 1.53, "most_displaced_atom_of_the_slab": "Si, by 0.26 Å", "adatom's_Bader_charge_e": -1.37, "adatom's_Hirshfeld_moment_muB": 0.0, "change_in_the_work_function_eV": -0.07, "atoms_around_the_adatom_A": "Rh 0.00 0.00 0.00; Si -1.65 0.15 -1.51; Si 1.58 -0.64 -1.45; Ti 0.43 2.00 -1.59; Ti -0.51 -2.44 -1.59; Si -2.37 2.61 -1.56; Si 3.21 1.44 -1.63; Si 0.92 0.79 -3.71; Si -0.98 -1.18 -3.70; Si -3.26 -1.84 -1.61; Si 2.31 -3.01 -1.54"}, "saddle of the hop in the easiest direction": {"energy_over_the_lowest_site_eV": 0.577, "nearest_neighbours_A": "1 Si at 2.17, 1 Ti at 2.34", "height_over_the_clean_slab's_outermost_atom_A": 1.42, "most_displaced_atom_of_the_slab": "Si, by 0.47 Å", "adatom's_Bader_charge_e": -1.06, "adatom's_Hirshfeld_moment_muB": 0.0, "change_in_the_work_function_eV": 0.04, "adatom's_rough_share_of_the_motion_along_the_path": 0.77, "atoms_around_the_adatom_A": "Rh 0.00 0.00 0.00; Si 0.64 -1.58 -1.36; Ti -0.47 1.64 -1.60; Si -2.07 -0.52 -1.29; Si 2.15 0.82 -1.25; Si 0.01 0.20 -3.63; Ti -1.44 -3.17 -1.46; Ti 3.24 -1.61 -1.48"}, "saddle of the hop in another direction, whose barrier isn't given": {"energy_over_the_lowest_site_eV": 0.61, "nearest_neighbours_A": "1 Si at 2.24, 1 Si at 2.30, 1 Ti at 2.45", "height_over_the_clean_slab's_outermost_atom_A": 1.31, "most_displaced_atom_of_the_slab": "Si, by 0.70 Å", "adatom's_Bader_charge_e": -1.14, "adatom's_Hirshfeld_moment_muB": 0.0, "change_in_the_work_function_eV": 0.06, "adatom's_rough_share_of_the_motion_along_the_path": 0.49, "atoms_around_the_adatom_A": "Rh 0.00 0.00 0.00; Si 1.38 0.89 -1.53; Si -1.77 0.65 -1.32; Ti -0.91 -1.83 -1.34; Ti -0.10 2.98 -1.36; Si 1.82 -2.42 -1.34; Si -1.38 -0.50 -3.48; Ti 1.32 -0.99 -3.46; Ti 3.65 -0.20 -1.38; Si 0.38 1.67 -3.54; Si 2.57 2.89 -0.95; Si -3.64 -1.31 -1.38"}, "other site 1": {"energy_over_the_lowest_site_eV": 0.075, "nearest_neighbours_A": "1 Si at 2.25, 1 Si at 2.26, 1 Ti at 2.65, 1 Ti at 2.73", "height_over_the_clean_slab's_outermost_atom_A": 1.45, "most_displaced_atom_of_the_slab": "Si, by 0.89 Å", "adatom's_Bader_charge_e": -1.34, "adatom's_Hirshfeld_moment_muB": 0.0, "change_in_the_work_function_eV": 0.01, "atoms_around_the_adatom_A": "Rh 0.00 0.00 0.00; Si -1.22 -1.10 -1.54; Si 1.25 1.27 -1.39; Ti -1.49 1.61 -1.48; Ti 1.68 -1.50 -1.54; Si -1.15 0.22 -3.61; Si 0.26 3.60 -1.45; Si 3.62 0.37 -1.49; Si 1.46 -0.22 -3.64; Si 0.24 -3.88 -1.54"}, "rearranged structure": {"energy_over_the_lowest_site_eV": -1.396, "place": "beneath the surface", "nearest_neighbours_A": "1 Si at 2.30, 1 Si at 2.35, 1 Si at 2.38, 1 Si at 2.41, 1 Si at 2.57, 1 Ti at 2.78, 1 Ti at 2.92, 1 Ti at 3.00", "height_over_the_clean_slab's_outermost_atom_A": -0.37, "most_displaced_atom_of_the_slab": "Si, by 1.38 Å, with its neighbours 1 Si at 2.32, 1 Rh at 2.35, 1 Si at 2.53, 1 Ti at 2.57, 1 Ti at 2.73, 1 Ti at 3.00 Å", "adatom's_Bader_charge_e": -1.38, "adatom's_Hirshfeld_moment_muB": 0.0, "change_in_the_work_function_eV": 0.38, "atoms_around_the_adatom_A": "Rh 0.00 0.00 0.00; Si -1.33 0.33 -1.84; Si -0.58 -1.92 1.22; Si 2.24 0.74 0.30; Si 1.51 -0.46 -1.83; Si -2.49 -0.56 0.26; Ti 2.03 -1.85 0.42; Ti 0.65 2.23 -1.76; Ti -0.28 -2.43 -1.72; Ti -2.79 2.13 0.19; Si -0.48 3.59 0.19; Si -1.98 2.77 -1.96; Si -2.99 -1.87 -1.78; Si 0.19 -3.93 0.34; Si 3.25 1.79 -1.86; Si -0.29 1.21 -3.97; Ti 2.62 3.23 0.26; Ti -2.59 -3.27 0.33"}}, "in_the_other_searches": {"RPBE": {"lowest site": {"nearest_neighbours_A": "2 Si at 2.26, 1 Ti at 2.73, 1 Ti at 2.87", "size_of_the_adatom's_moment_muB": 0.0}, "saddle of the easiest hop": {"nearest_neighbours_A": "1 Si at 2.24, 1 Ti at 2.37", "size_of_the_adatom's_moment_muB": 0.0}}}, "clean_surface": {"work_function_eV": {"r²SCAN+rVV10": 3.84, "rev-vdW-DF2": 4.03, "RPBE": 3.66}, "top_layer's_d_band_centre_from_the_Fermi_level_eV": {"r²SCAN+rVV10": {"Ti": 1.0}}}, "free_atom": {"moment_muB": {"r²SCAN+rVV10": 3.0, "rev-vdW-DF2": 3.0, "RPBE": 3.0}}, "notes_on_the_results": {"doubts": ["In r²SCAN+rVV10 another search's lowest site relaxed into a rearranged structure, 0.74 eV under its own. So its barriers are those of a metastable adatom.", "In rev-vdW-DF2 another search's lowest site relaxed into a rearranged structure, 0.56 eV under its own. So its barriers are those of a metastable adatom.", "In RPBE another search's lowest site relaxed into a rearranged structure, 0.38 eV under its own. So its barriers are those of a metastable adatom.", "RPBE converged on a lower saddle than the one given, which the search's last paths don't include, so it may have missed a lower route.", "RPBE converged on a lower minimum than the one given, which the search's last paths don't include, so it may have missed a lower site.", "The search met a structure in which the atom has gone beneath the surface, or displaced or reacted with its atoms, and which is 1.40 eV lower in r²SCAN+rVV10 and 0.34 eV lower in RPBE. So any barriers are those of a metastable adatom, and the barrier to that structure, which wasn't calculated, may be lower.", "In r²SCAN+rVV10 a path between sites that is lower than the hop leads down into a rearranged structure, on the corrected potential. It wasn't counted as a hop, so the atom may well sink or react before it hops, and no rates are given.", "At the other site 1 an atom far from the adatom has moved by 0.8 Å, so its energy probably depends on the cell's size.", "At the rearranged structure an atom far from the adatom has moved by 1.2 Å, so its energy probably depends on the cell's size."]}, "run_times": ["r²SCAN+rVV10 relaxation of a clean slab (96 atoms): 609 s on 16 vCPUs (AMD EPYC).", "search for sites and paths on the learned potential PET-MAD-S v1.6.0 (97 atoms): 619 s on 8 vCPUs (Intel Xeon).", "r²SCAN+rVV10 single points that steer the search in the DFT code, 12 runs (97 atoms): 178 to 1,105 s each on 16 vCPUs (AMD EPYC, AMD EPYC 9755, Intel Xeon).", "search for sites and paths on the learned potential PET-MAD-S v1.6.0, corrected to the DFT points so far, 9 runs (97 atoms): 240 to 3,285 s each on 8 vCPUs (AMD EPYC).", "r²SCAN+rVV10 points that settle a minimum, and its search for lower states, in the DFT code, 4 runs (97 atoms): 576 to 1,555 s each on 16 vCPUs (AMD EPYC, AMD EPYC 9755, Intel Xeon, Intel Xeon 6975P-C).", "r²SCAN+rVV10 points that settle a saddle, and its search for lower states, in the DFT code, 5 runs (97 atoms): 241 to 2,392 s each on 16 vCPUs (AMD EPYC, AMD EPYC 9755, Intel Xeon 6975P-C).", "r²SCAN+rVV10 single point of a clean slab, with the search for lower states, in the DFT code (96 atoms): 622 s on 16 vCPUs (AMD EPYC).", "r²SCAN+rVV10 states of a free atom in the DFT code (1 atoms): 35 s on 8 vCPUs (AMD EPYC).", "r²SCAN+rVV10 single points for the adatom's vibrations in the DFT code, 2 runs (97 atoms): 186 to 570 s each on 16 vCPUs (AMD EPYC, Intel Xeon Platinum 8488C).", "rev-vdW-DF2 relaxation of a clean slab, 2 runs (96 atoms): 63 to 347 s each on 16 vCPUs (AMD EPYC).", "rev-vdW-DF2 single point of a clean slab, with the search for lower states, in the DFT code (96 atoms): 359 s on 16 vCPUs (AMD EPYC).", "rev-vdW-DF2 states of a free atom in the DFT code (1 atoms): 26 s on 8 vCPUs (AMD EPYC).", "rev-vdW-DF2 points that settle a minimum, and its search for lower states, in the DFT code, 3 runs (97 atoms): 295 to 431 s each on 16 vCPUs (AMD EPYC).", "rev-vdW-DF2 points that settle a saddle, and its search for lower states, in the DFT code, 3 runs (97 atoms): 427 to 546 s each on 16 vCPUs (AMD EPYC, Intel Xeon).", "RPBE relaxation of a clean slab, 2 runs (96 atoms): 68 to 355 s each on 16 vCPUs (AMD EPYC).", "RPBE single point of a clean slab, with the search for lower states, in the DFT code (96 atoms): 402 s on 16 vCPUs (AMD EPYC).", "RPBE states of a free atom in the DFT code (1 atoms): 13 s on 8 vCPUs (AMD EPYC).", "RPBE points that settle a minimum, and its search for lower states, in the DFT code, 7 runs (97 atoms): 263 to 1,026 s each on 16 vCPUs (AMD EPYC, AMD EPYC 9R45, Intel Xeon).", "RPBE points that settle a saddle, and its search for lower states, in the DFT code, 6 runs (97 atoms): 348 to 1,565 s each on 16 vCPUs (AMD EPYC, AMD EPYC 9755, Intel Xeon).", "RPBE single points that steer the search in the DFT code, 8 runs (97 atoms): 104 to 314 s each on 16 vCPUs (AMD EPYC, Intel Xeon, Intel Xeon 6975P-C).", "search for sites and paths on the learned potential PET-MAD-S v1.6.0, corrected to the DFT points so far (97 atoms): 1,163 s on 16 vCPUs (Intel Xeon).", "r²SCAN+rVV10 points that settle a minimum, and its search for lower states, in the DFT code (97 atoms): 53 s on one H100.", "rev-vdW-DF2 points that settle a minimum, and its search for lower states, in the DFT code (97 atoms): 58 s on one H100.", "RPBE points that settle a minimum, and its search for lower states, in the DFT code (97 atoms): 49 s on one H100."]}